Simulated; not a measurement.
{"formula": "AcFeTh2N5", "space_group": "I4/mcm", "property": "band gap", "method": {"name": "HSE06, without phonons or spin–orbit coupling", "program": "dft", "known_error": "In our tests on 44 magnetic insulators of 3d metals, HSE06 missed the measured gap, mostly an edge of absorption, by 0.7 eV on average, and was usually too wide."}, "notes": ["HSE06's band edges were sought on its k-mesh, at points where the ground state's bands lie at or near their edges, and where its own levels pointed to a narrower gap. So a place that symmetry doesn't fix is usually taken from those bands, and is only rough.", "HSE06 can open a false gap in a magnetic chalcogenide, pnictide or intermetallic compound of V, Cr, Fe, Co or Ni that is really a metal, or make a real gap far too wide: in one of our tests three times the measured one.", "HSE06 with spin–orbit coupling isn't set up here for magnets.", "Spin–orbit coupling, which is left out, may change this gap.", "Coordinates of k are in the reciprocal axes of the conventional cell.", "The remaining notes are on the crystal's structure and ground state.", "r²SCAN can give a metal moments that are too large, or that the real one lacks, and can choose the wrong order."], "caution": "The crystal's structure or ground state is in some doubt; see the notes after the results.", "structure": {"cell": {"a": 6.869, "c": 11.387}, "sites": [["Fe", "4b", 0, 0.5, 0.25], ["Ac", "4a", 0, 0, 0.25], ["Th", "8h", 0.1768, 0.6768, 0], ["N", "4c", 0, 0, 0], ["N", "16l", 0.1411, 0.6411, 0.3598]], "relaxed_in": "r²SCAN", "starting_structure": "a calculated one from the Alexandria database"}, "values": {"band_gap_eV": 0.77, "gap_type": "indirect", "valence_top_at": "near k = (0.25, 0.25, 0)", "conduction_bottom_at": "zone-boundary point k = (0, 0, 1)", "least_direct_gap_eV": 0.89, "least_direct_gap_at": "zone-boundary point k = (0.5, 0.5, 0)", "band_gap_with_spin_orbit_eV": null}, "ground_state": {"method": "r²SCAN", "program": "dft", "energy_above_hull_meV_per_atom": 35, "band_gap_eV": 0.0, "band_gap_with_spin_orbit_eV": 0.0, "magnetic_order": "antiferromagnetic"}, "notes_on_the_results": {"notes": ["The structure was relaxed as a metal's, since r²SCAN leaves it no gap.", "The remaining notes are on the crystal's structure and ground state.", "A distortion to a lower symmetry strains the crystal by up to 1.2% and shifts atoms by up to 0.03 Å, which is averaged out in the structure that is given."]}, "run_times": {"this_property": ["HSE06 single point with band energies, 3 runs (18 atoms, 32 k-points, spin-polarised): from 43 s to 2.7 min (both of those: bands at 2 k-points) on 32 vCPUs, summing to 5.7 min.", "PBEsol+U single point, 2 runs (18 atoms, 16 k-points, spin-polarised): 15 to 20 s each on 4 vCPUs (AMD EPYC).", "PBEsol+U search for the lowest filling of the orbitals (18 atoms, 16 k-points, spin-polarised, light settings): 12 s on 4 vCPUs (AMD EPYC).", "Together these used 3.1 vCPU-hours."]}}